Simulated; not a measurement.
{"formula": "LaNbO4", "space_group": "I4_1/a", "property": "point defect", "of": {"defect": "W on Nb's site"}, "method": {"name": "HSE06 supercell at one k-point, with the atoms held where r²SCAN left them after a search in PBEsol, and corrected for its size, with a higher spin's energy counted from its closed shell's by a second code", "program": "VASP 6.6.1, with our DFT code for the band gap and the permittivities, our DFT code for the energy of a higher spin against its closed shell, and pydefect 0.10.1 for the correction", "known_error": "Twenty donors' levels were 0.13 eV from measured ones on average, but the eight deeper than 0.1 eV were 0.3 off and the worst 1.2. None of those checks against measurement had a state whose energy was counted from its closed shell's by a second code, as one is here."}, "notes": ["Charges from +1 to −1 were calculated, in a supercell of 60 atoms whose images lie 10.3 Å apart. There, at one mean-value k-point, away from Γ, VASP relaxed eight defect structures with PBEsol, and then, with r²SCAN, the best at each charge that the defect held. A relaxation stops, often at its first step in the second functional, once it is predicted to gain under 4 meV more in the first or 8 meV in the second, and that gain is counted. One that runs out of steps may have up to 50 meV left. The size correction (after Kumagai and Oba) uses a static permittivity of 13.6 to 18.4 by axis.", "Where W has a partly filled d or f shell, its levels are less sure, since its structures and spins are r²SCAN's, and a hybrid too can misplace such a shell.", "The remaining notes are on the crystal's structure and ground state.", "In a wide-gap oxide of Ti, V, Nb, Ta, Mo or W, the gap in r²SCAN is typically 0 to 15% below the measured edge of absorption, by our tests."], "caution": "Some of these results are doubtful; see the notes after them.", "structure": {"origin_choice": 2, "cell": {"a": 5.406, "c": 11.625}, "sites": [["La", "4a", 0, 0.25, 0.125], ["Nb", "4b", 0, 0.25, 0.625], ["O", "16f", 0.1609, 0.0067, 0.7109]], "relaxed_in": "r²SCAN", "starting_structure": "a calculated one from the Materials Project"}, "values": {"host_band_gap_eV": 5.78, "stable_charges": [1, 0, -1], "transition_levels": [{"charges": "+1/0", "above_valence_band_eV": 4.29, "below_conduction_band_eV": 1.49}, {"charges": "0/-1", "above_valence_band_eV": 5.08, "below_conduction_band_eV": 0.69}]}, "ground_state": {"method": "r²SCAN", "program": "our DFT code", "energy_above_hull_meV_per_atom": 0, "magnetic_order": "none"}, "notes_on_the_results": {"notes": ["VASP then ran HSE06 on three of the defect's structures and on the perfect cell, with the atoms held. Those are the states that were stable in r²SCAN or might become so, and the hybrid hasn't tested any other charge. The valence-band top is the perfect cell's highest level, moved by r²SCAN's step from its k-point to the true top, and the gap of 5.8 eV is HSE06's by our DFT code.", "As the Fermi level rises through the gap, the defect's charge goes from +1 to 0, then −1. (+1/0) lies 4.29 eV above the valence-band top and 1.49 eV below the conduction-band bottom. (0/−1) lies 5.08 eV above the valence-band top and 0.69 eV below the conduction-band bottom.", "At a charge of +1, it has 4 O at 1.80 Å, where Nb had 4 O at 1.87 Å. At a charge of 0, with one unpaired electron and 84% of the atoms' spin on one W, it has 4 O at 1.86 Å, where Nb had 4 O at 1.87 Å. At a charge of −1, with two unpaired electrons and 73% of the atoms' spin on one W, it has 4 O at 1.93 to 1.99 Å, where Nb had 4 O at 1.87 Å.", "Where a closed shell's last filled and first empty orbitals lay close in energy and were at least partly localised, our DFT code relaxed it in r²SCAN both without spin and as a triplet. For the charge of −1, where they lay 0.29 eV apart, the triplet was then relaxed in VASP too, and there it lies 0.36 eV lower than the closed shell, and so takes its place. Our DFT code then ran HSE06 on both spins, each held at its own structure in r²SCAN. The higher spin's energy is VASP's for the closed shell plus our DFT code's difference, and its atoms' spins are our DFT code's, by Hirshfeld's partition. In HSE06 the triplet at −1 is 0.76 eV lower than the closed shell, and takes its place. No state with opposed spins and no net moment was sought.", "Each charge's spin was chosen in PBEsol, unless a triplet was run as above, and at a k-point that splits degenerate levels, so a higher one may be the true one. Only the nearest neighbours are listed, so longer bonds may be left out.", "In the study in r²SCAN, the last electron at a charge of −1 is bound hardly more deeply, if at all, than one that traps itself in the perfect crystal, which gains 0.74 eV with its self-interaction avoided. So it may belong or pass to the host, and that charge may not be stable. In such a compound of Nb, HSE06's gap may be too wide as well as too narrow, and the levels' depths err with it."]}, "run_times": {"this_property": ["Our DFT code, r²SCAN single point (12 atoms, 75 k-points): 7 s on 4 vCPUs (AMD EPYC).", "Our DFT code, HSE06 single point with band energies (12 atoms, 32 k-points, bands at 4 k-points): 38 s on 16 vCPUs (AMD EPYC).", "Our DFT code, r²SCAN single point with band energies (12 atoms, 128 k-points, bands at 4 k-points): 9 s on 4 vCPUs (AMD EPYC).", "Our DFT code, r²SCAN DFPT Γ-point phonons, permittivity and Born charges with their ground state (12 atoms, 75 k-points, further k-points of its own for the field's response): 29 s on 16 vCPUs (AMD EPYC).", "pydefect, finite-size charge corrections, 12 runs: 2 to 5 s each on 4 vCPUs, summing to 35 s.", "Our DFT code, r²SCAN relaxation of a supercell's atoms, to compare its spins, 2 runs (60 atoms, 1 k-point): 89 s (6 steps) and 4.6 min (spin-polarised, 7 steps) on 4 vCPUs (Intel Xeon).", "Our DFT code, HSE06 single point of a supercell, to compare its spins, 2 runs (60 atoms, 1 k-point): 8.2 min and 12 min (spin-polarised) on 4 vCPUs (Intel Xeon).", "Its runs, timed or not, include those on the perfect crystal, and the semilocal search for the defect's structures."]}}